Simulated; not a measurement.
{"formula": "Sr3Sn2O7", "space_group": "I4/mmm", "property": "surface energy and band edges", "of": {"face": "(1 1 0)", "termination": "half a plane of O, with Sr3Sn2O3 at 1.44 Å beneath it as cut"}, "method": {"name": "r²SCAN on a slab, with HSE06 for the band edges that are marked so", "program": "dft", "known_error": "In our tests on ten faces, ionisation energies were on average 0.4 eV off in HSE06 and 0.8 in r²SCAN, and up to 1.1 and 1.7 too low (MgO), and seven faces' affinities 0.3 and 0.4 eV off on average, and up to 0.9 and 1.2; the surface energy is untested."}, "notes": ["The band edges are the crystal's own, and leave out the face's states in the gap.", "The cut leaves half of one plane on each side, and a face that ends in a whole plane can have very different values.", "The cut breaks 23.6 Sr–O (2.74 to 2.88 Å) and 6.7 Sn–O (2.03 Å) bonds per nm², for the two new faces together.", "The slab is bare and stoichiometric. A learned potential (PET-OMat) chose its cut and starting positions, from which r²SCAN relaxed it, with its middle held. A reconstruction may have been missed.", "The values leave out spin–orbit coupling.", "The remaining notes are on the crystal's structure and ground state.", "The gap in r²SCAN is typically 20 to 30% too narrow, by our tests."], "caution": "Some of these results are doubtful; see the notes after them.", "structure": {"cell": {"a": 4.063, "c": 20.671}, "sites": [["Sr", "2a", 0, 0, 0], ["Sr", "4e", 0, 0, 0.1857], ["Sn", "4e", 0, 0, 0.4011], ["O", "2b", 0, 0, 0.5], ["O", "4e", 0, 0, 0.3021], ["O", "8g", 0, 0.5, 0.097]], "relaxed_in": "r²SCAN", "starting_structure": "a calculated one from the Alexandria database", "slab": {"atoms": 72, "thickness_A": 17.2, "surface_cell": {"a": 5.75, "b": 10.73, "gamma": 105.5}}}, "values": {"surface_energy_J_per_m2": null, "ionisation_energy_eV": 6.4, "electron_affinity_eV": 3.44, "ionisation_energy_hse06_eV": 7.11, "electron_affinity_hse06_eV": 3.2, "gap_at_face_eV": 2.27, "filled_surface_states_above_valence_top_eV": 0.23, "empty_surface_states_below_conduction_bottom_eV": 0.46, "tensile_surface_stress_averaged_over_directions_N_per_m": 1.3, "outer_atoms_move_out_from_slab_middle_A": {"O": -0.39}}, "ground_state": {"method": "r²SCAN", "program": "dft", "energy_above_hull_meV_per_atom": 14, "magnetic_order": "none"}, "notes_on_the_results": {"notes": ["Relaxed in a learned potential, the crystal would itself distort in this face's cell. That may have lowered the surface energy by up to 0.12 J/m², so it isn't given as a value. The slab's free planes may have distorted too, so its other values are less sure.", "The remaining notes are on the crystal's structure and ground state.", "Another structure of this formula, one from the Materials Project in space group Cmcm, lies 13 meV per atom below the crystal."]}, "run_times": {"this_property": ["The learned potential PET-OMat, first guess at the structure, which DFT may not use (12 atoms): 11 s on 4 vCPUs (AMD EPYC).", "The learned potential PET-OMat, screening and relaxations of candidate slabs, 3 runs (at most 128 atoms): from 92 s (1 face) to 8.9 min (14 faces) on 16 vCPUs (AMD EPYC), summing to 12 min.", "r²SCAN relaxation in a fixed cell (24 atoms, 16 k-points, cell with vacuum, 4 steps): 57 s on 4 vCPUs (Intel Xeon).", "r²SCAN relaxation in a fixed cell, 5 runs (cell with vacuum): from 7 s (36 atoms, 16 k-points, 2 steps) to 1.8 min (72 atoms, 9 k-points, 7 steps) on 16 vCPUs, summing to 4.3 min.", "r²SCAN single point, 8 runs: from 16 s (12 atoms, 75 k-points) to 1.9 min (72 atoms, 3 k-points, cell with vacuum) on 4 vCPUs (Intel Xeon), summing to 5.9 min.", "r²SCAN single point, 4 runs (cell with vacuum): from 17 s (48 atoms, 9 k-points) to 30 s (108 atoms, 5 k-points) on 16 vCPUs, summing to 88 s.", "r²SCAN single point with band energies, 3 runs (cell with vacuum): from 44 s (36 atoms, 25 k-points, bands at 23 k-points) to 2.9 min (108 atoms, 5 k-points, bands at 15 k-points) on 16 vCPUs (Intel Xeon), summing to 6.3 min.", "r²SCAN single point with band energies, 2 runs (12 atoms, bands at 1 k-point): 9 s (49 k-points) and 10 s (64 k-points) on 4 vCPUs (Intel Xeon).", "HSE06 single point (12 atoms, 64 k-points): 10 s on 16 vCPUs (AMD EPYC).", "HSE06 single point, 3 runs (cell with vacuum): from 23 s (24 atoms, 9 k-points) to 3.5 min (48 atoms, 9 k-points) on 16 vCPUs (Intel Xeon), summing to 6.3 min.", "Together these used 8.7 vCPU-hours.", "These runs were for 3 cuts of its faces together."]}}